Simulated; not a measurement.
{"defect": "Ge in place of Si", "place": "5.0 Å into the amorphous SiO₂ from interface 1, strained Si₀.₇₅Ge₀.₂₅(110) under SiO₂", "stack": "SiO₂ on strained Si₀.₇₅Ge₀.₂₅(110)", "series": ["Ge on the Si site of amorphous SiO₂ in a stack of SiO₂ on strained Si₀.₇₅Ge₀.₂₅(110), by its depth at interface 1, strained Si₀.₇₅Ge₀.₂₅(110) under SiO₂"], "model": "The clean cell has 231 atoms and is 10.9 × 11.5 Å in the plane. It repeats 19 Å of Si₀.₇₅Ge₀.₂₅ and 12 Å of amorphous SiO₂, with no vacuum. In the plane the Si₀.₇₅Ge₀.₂₅ has r²SCAN's lattice constant of Si (a = 5.444 Å). The alloy has its share of Ge in each plane, at random, but its atoms that bond to the film's anions are all Si, and so are those that bear H. Its band edges are those of a 16-atom cell, which in r²SCAN lay within 0.06 eV (about 10% of the gap) of the mean of six random 64-atom ones. The film is one small, fully bonded network of about 2.3 g/cm³, which stands in for the glass. The channel's atoms with one, two and three bonds to O number 10, 1 and 0 at interface 1, and 10, 0 and 0 at interface 2. The cell has the bonds of a model of SiO₂ on Si(110). That is one of 48 networks that were annealed by switching bonds under a model of springs, with six H atoms on chosen sorts of site. The learned potential PET-MAD relaxed the lowest, and r²SCAN chose among eight for a low energy, a clean gap, a small field in the channel and a usual density. The cell was aged until 47 anneals and pushes with PET-MAD proposed nothing that r²SCAN put 0.01 eV lower. r²SCAN then relaxed its atoms and its period. A real interface has many local structures, and this is only one.", "method": "Plane-wave PAW DFT in our DFT code, with waves that fade out about a cutoff of 510 eV and end at 561, the one k-point (¼, ¼, ¼) and 0.01 eV of Gaussian smearing. The meta-GGA r²SCAN and the screened hybrid HSE06 each relaxed all the atoms, at a fixed lattice. The learned potential PET-MAD, which knows no charge, relaxed 48 starts near this site and proposed 10 forms. Rough neutral single points, and then the relaxed states' orbitals, suggested which charges could be stable with the Fermi level between about -1.6 and 2.5 eV on HSE06's scale below. No charge past ±4 was tried, nor past ±2 in a cell that differs from the clean one only by an O atom or an added H. r²SCAN relaxed the likeliest forms, and some that were built by rule, with the charge 0, −1 or −2. In each charge that it held, it also relaxed any new form among the lowest two that another learned potential found from those forms and 32 or more distortions. That search had two rounds, whose starts and forms are counted together, repeats included. The second had more and other distortions, and handed up to twice as many forms to r²SCAN. HSE06 relaxed the lowest of them and further starts, with the charge 0 or −1. Each charge's lowest state was then solved again, in every functional, with a free spin and a search for lower electronic states. A charge counts only if it stays at the defect. Its periodic images are removed by this study's own solution of Komsa and Pasquarello's model, with a Gaussian charge and a fitted dipole between layers of calculated permittivity, lined up at the far atoms. As a check, HSE06 relaxed each state again in a cell of twice the area, without that search. A layer's band edges are calculated apart, in the same functional on a k-mesh, and lined up by the potential at its inner atoms. They are the bulk material's, and lack a thin layer's confinement, though a monolayer's are those of the lone sheet. A crystal's have r²SCAN's shift from spin–orbit coupling, which nothing else has, and a glass's lie in the tails of its bands. No energy has vibrations or temperature.", "known_errors": "Against 10 measured levels of dangling bonds at Si and SiC under SiO₂, HSE06 was 0.58 eV off on average (28% of the gap). That failed our check, as it did no better between like cases than predicting no change. On Si its +1/0 levels were on average 0.31 eV too low (28%), and its 0/−1 levels 0.13 eV too high (12%). On SiC those of a C adatom over a second-layer C, which may not be the measured centre, were 2.01 eV too high (62%). Against 46 measured levels of main-group defects in bulk crystals, placed in the middle of such stacks' channels, HSE06 gave a value for 43, and was 0.13 eV off on average (7% of the gap). That missed our marks, but beat predicting no change between like cases. Against 24 measured levels of transition metals placed likewise, HSE06 was 0.18 eV off on average (13% of the gap). That passed our check. Against 9 measured levels in insulators, which are less surely assigned, HSE06 gave a value for 7, and was 0.54 eV off on average (8% of the insulator's calculated gap), mostly too low. That missed our marks, but beat predicting no change between like cases. Against 36 measured valence offsets at insulators, HSE06 was 0.73 eV off on average (36% of their size), mostly too low. That missed our marks, but beat predicting no change between like cases. HSE06's isotropic hyperfine couplings were a median of 22% from 9 measured ones. That missed our marks, but beat predicting no change between like cases. A 4×4 k-mesh moved r²SCAN's formation energies of seven defects by up to 0.03 eV (about 1%) in a stack on Si that is 12 Å wide, and a Si vacancy's by 0.18 eV (about 5%) in one of 11 Å. The search for forms had one round unless the method says two, and it can miss a lower one, above all in a glass. After one round, a harder search put some charge over 0.1 eV lower in r²SCAN in 18 of 70 random defects, by 0.55 eV on average (19% of those formation energies) and up to 1.3. After two, a third round did so in 8 of 50 others, by 0.47 eV on average (23% of those formation energies) and up to 1.0. A state with fewer than two unpaired electrons had our DFT code's light search for lower electronic states, and its standard one lowered none of 180 such states. In 139 defects, VASP's r²SCAN levels on the same structures differed by 0.02 eV on average (0.8% of the first layer's HSE06 gap).", "notes": ["None of the other charges that were tried gave HSE06 a deep level in that range. This cell can't show a shallow level.", "The defect may have further levels in its own layer's wider gap, since a charge whose orbital lies in the bands of Si₀.₇₅Ge₀.₂₅ can't be kept on it here."], "conventions": "Edges, levels and orbitals count from each functional's own valence edge of Si₀.₇₅Ge₀.₂₅, where that layer comes nearest to the defect. A formation energy has the Fermi level there, and exchanges atoms with Ge and Si. A solid element has its r²SCAN structure, a dense k-mesh, and no spin unless it's Cr, Mn, Fe, Co or Ni. Atoms keep their numbers in the clean stack. The near atoms' places count from the defect's centre, with z across the layers. Each is at its periodic image nearest that, so a bond may cross the cell's edge. An IAO charge is an atom's charge in our DFT code's intrinsic atomic orbitals.", "the_site_in_the_clean_stack_in_HSE06": {"atoms": [{"atom": "Si138", "bonds_angstrom": ["O 1.604", "O 1.606", "O 1.619", "O 1.628"], "bond_angles_degrees": [107.4, 107.8, 107.9, 108.1, 109.5, 116.0], "iao_charge": 1.86}]}, "band_edges_eV": {"HSE06": {"Si₀.₇₅Ge₀.₂₅": {"valence": 0.0, "conduction": 0.9}, "amorphous SiO₂": {"valence": -3.82, "conduction": 3.65}}, "HISS": {"Si₀.₇₅Ge₀.₂₅": {"valence": 0.0, "conduction": 1.16}, "amorphous SiO₂": {"valence": -4.33, "conduction": 4.22}}, "TASK": {"Si₀.₇₅Ge₀.₂₅": {"valence": 0.0, "conduction": 0.82}, "amorphous SiO₂": {"valence": -3.57, "conduction": 4.92}}, "r²SCAN": {"Si₀.₇₅Ge₀.₂₅": {"valence": 0.0, "conduction": 0.55}, "amorphous SiO₂": {"valence": -3.21, "conduction": 3.15}}, "G₀W₀ from HSE06, in the bulk crystal, on HSE06's scale, with no like correction to the defect's levels": {"known_error": "G₀W₀'s edges aren't shown to be better than the hybrids'. It has no vertex terms or vibrations, its gap of Si is 1.41 eV, or 26% over the 1.12 measured at room temperature, and a start from r²SCAN made seven crystals' gaps 6 to 15% narrower.", "Si₀.₇₅Ge₀.₂₅": {"valence": -0.55, "conduction": 0.61}}}, "lowest held charges as the Fermi level rises through the gap of Si₀.₇₅Ge₀.₂₅": {"HSE06": ["0"], "HISS": ["0"], "TASK": ["0"], "r²SCAN": ["0"]}, "charge_states": [{"charge": "0", "formation_energy_eV": {"HSE06": 3.78, "HISS": 3.96, "r²SCAN": 3.9}, "in_HSE06": {"net_spin_moment_mu_B": 0, "atoms": [{"atom": "Ge232", "bonds_angstrom": {"O191": 1.711, "O190": 1.719, "O183": 1.731, "O201": 1.738}, "bond_angles_degrees": [105.1, 106.1, 107.2, 107.6, 112.1, 118.9], "iao_charge": 1.75}], "new_bonds_angstrom": {"O183–Ge232": 1.73, "O190–Ge232": 1.72, "O191–Ge232": 1.71, "O201–Ge232": 1.74}, "largest_move_of_a_host_atom_angstrom": {"within 5 Å": 0.18, "beyond": 0.09}, "included_correction_for_periodic_images_eV": 0.0, "near_atoms_angstrom": {"Ge232": [0.0, 0.0, 0.0], "O191": [1.44, -0.62, -0.69], "O190": [-1.26, -1.12, -0.34], "O183": [-0.25, 1.52, -0.79], "O201": [-0.06, 0.28, 1.71], "Si159": [-1.53, 2.37, -1.25], "Si149": [-0.77, 1.2, 2.83], "Si132": [-2.59, -1.45, -1.17], "Si156": [2.84, -1.32, -1.08], "O220": [-2.86, 2.12, -0.33], "O214": [-1.17, 2.63, 2.18], "O180": [-3.62, -0.22, -1.17], "O166": [-2.03, 1.9, -2.69], "O177": [-2.19, -1.92, -2.67], "O167": [3.41, -2.04, 0.26], "O209": [3.59, 1.75, 0.08], "O128": [1.45, -3.66, 0.67]}}, "change of HSE06's formation energy in a cell of twice the area, eV": 0.0}], "to_add_to_HSE06's_formation_energies_eV": {"with Si from amorphous SiO₂ that is in equilibrium with the element O": -8.58}, "charges_tried_and_not_held": {"HSE06": {"−1": "an electron lay in the stack's own empty states, wholly or in part"}, "r²SCAN": {"−1": "an electron lay in the stack's own empty states, wholly or in part", "−2": "an electron lay in the stack's own empty states, wholly or in part"}}, "agreement_of_the_functionals": {"formation_energies_of_one_sign": "1 of 1"}, "run_times": ["r²SCAN relaxation in our DFT code, 4 runs (231 atoms): 51 to 633 s each on 16 vCPUs (AMD EPYC, Intel Xeon).", "search of the defect's forms with the learned potential PET-MAD, 2 runs (231 atoms): 202 to 232 s each on 16 vCPUs (Intel Xeon).", "r²SCAN single point with a search for lower states in our DFT code (231 atoms): 155 s on 16 vCPUs (AMD EPYC).", "r²SCAN rough single points on the proposed forms in our DFT code, 2 runs (231 atoms): 46 to 118 s each on 16 vCPUs (AMD EPYC 9755, Intel Xeon).", "relaxations with a learned potential, and not DFT, 2 runs (231 atoms): 4 to 5 s each on one shared H100.", "r²SCAN single point with a search for lower states in our DFT code (231 atoms): 11 s on one H100.", "r²SCAN relaxation in our DFT code, 4 runs (231 atoms): 12 to 21 s each on one H100.", "HSE06 relaxation in our DFT code (231 atoms): 279 s on 16 vCPUs (AMD EPYC).", "HSE06 single point with a search for lower states in our DFT code (231 atoms): 31 s on one H200.", "HSE06 relaxation in our DFT code, 3 runs (231 to 462 atoms): 15 to 63 s each on one H100.", "HSE06 single point with a search for lower states in our DFT code (231 atoms): 33 s on one H100.", "HISS single point with a search for lower states in our DFT code (231 atoms): 47 s on one H100.", "HISS single point with a search for lower states in our DFT code (231 atoms): 48 s on one H200.", "TASK single point with a search for lower states in our DFT code (231 atoms): 12 s on one H100.", "TASK single point with a search for lower states in our DFT code (231 atoms): 124 s on 16 vCPUs (AMD EPYC).", "HSE06 relaxation in our DFT code (462 atoms): 39 s on one H200."]}